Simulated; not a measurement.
{"formula": "Na3Li2TlI6", "space_group": "C2/m", "property": "orbital make-up of the electronic states", "method": {"name": "r²SCAN+rVV10, with Löwdin's projections of the states", "program": "our DFT code", "known_error": "In our tests on 61 crystals, our DFT code and VASP agreed within 0.05 eV on a centre and 1 point on a share nine times in ten, but another choice of orbitals often changes a share by 10 to 60% of itself, and typically moves a centre by 0.1 eV, or by 0.3 for an early metal's d and 0.7 for a metal's p."}, "notes": ["Our DFT code projects the states on free atoms' orbitals, made orthogonal by Löwdin's method, and our own script averages over energy, so counts and shares are approximate.", "A shell's centre is the mean energy of the middle 80% of its filled states, over all its element's atoms, and its marks are the means around their 10% and 90% points. Its count includes its share of the bonds, so a formally empty shell has one too.", "Energies are from the valence-band top, and states are counted down to −17 eV. A shell may have gaps between its marks, so its centre is a mean and needn't be a level. Weight in a distant band can pull a mark far out, and the centre too.", "The shares of the highest filled and the lowest empty state are means over any states that are degenerate with them. Those within 0.3 eV can differ, since a flatter band nearby can outweigh that state.", "The rest of the states lies in shells that aren't named, such as most elements' outer s, or in no orbital, as between the atoms. Most metals' empty p shells aren't projected on, so their neighbours' counts and shares take in part of that weight.", "These states are calculated without spin–orbit coupling, which would split I 5p and Tl 6p.", "The remaining notes are on the crystal's structure and ground state.", "Without spin–orbit coupling, the gap in r²SCAN+rVV10 of a halide of Tl or Pb is typically about 10% too narrow.", "With spin–orbit coupling a gap in r²SCAN+rVV10 is usually too narrow, so it needn't be nearer the real one than the gap without."], "values": {"filled_shells": {"Tl 6s": {"electrons_per_atom": 2.0, "centre_eV": -3.88, "lower_mark_eV": -5.1, "upper_mark_eV": -0.3}, "Tl 6p": {"electrons_per_atom": 1.1, "centre_eV": null, "lower_mark_eV": null, "upper_mark_eV": -1.5}, "I 5p": {"electrons_per_atom": 5.6, "centre_eV": -1.8, "lower_mark_eV": -2.9, "upper_mark_eV": -1.0}}, "shares_within_0.3_eV_of_the_valence_band_top_percent": {"I 5p": 71, "Tl 6s": 27, "the rest": 2}, "shares_within_0.3_eV_of_the_conduction_band_bottom_percent": {"Tl 6p": 63, "I 5p": 12, "the rest": 25}, "shares_of_the_highest_filled_state_percent": {"I 5p": 72, "Tl 6s": 26, "the rest": 1}, "shares_of_the_lowest_empty_state_percent": {"Tl 6p": 65, "I 5p": 13, "the rest": 22}}, "structure": {"cell": {"a": 19.617, "b": 4.486, "c": 9.155, "beta": 102.83}, "sites": [["Na", "2a", 0, 0, 0], ["Na", "4i", 0.3379, 0, 0.6673], ["Li", "4i", 0.3256, 0, 0.1553], ["Tl", "2c", 0, 0, 0.5], ["I", "4i", 0.1706, 0, 0.0745], ["I", "4i", 0.1751, 0, 0.6033], ["I", "4i", 0.506, 0, 0.7742]], "relaxed_in": "r²SCAN+rVV10", "starting_structure": "a calculated one from the Alexandria database"}, "ground_state": {"method": "r²SCAN+rVV10", "program": "our DFT code", "energy_above_hull_meV_per_atom": 35, "magnetic_order": "none"}, "notes_on_the_results": {"notes": ["Part of Tl 6p lies far down, among the s bands, which pull its lower mark down to −12.0 eV, and can pull its centre too, which comes out at −4.00 eV, so neither is given as a value."]}, "run_times": {"this_property": ["Our DFT code, r²SCAN+rVV10 single point with density of states (12 atoms, 108 k-points, 1,183-point k-mesh for the density of states): 73 s on 16 vCPUs (Intel Xeon)."]}}